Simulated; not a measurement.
{"formula": "YS2Br2", "space_group": "P-1", "property": "refractive index and optical absorption", "method": {"name": "r²SCAN+rVV10 by independent particles, moved to HSE06's gap, without excitons, local fields, phonons or spin–orbit coupling", "program": "dft", "known_error": "In our tests on 54 crystals with direct gaps over 1.2 eV, it missed the refractive index measured below the gap by 3% on average, while Abbe numbers were about a quarter too high, and absorption near the edge was often only half the measured."}, "notes": ["Local fields would lower the index and the absorption most for light polarised perpendicular to its layers. In our tests on four layered semiconductors, that index less the one within the layers was 0.2 to 0.6 too high, so a large birefringence may be half the real one, and a small one many times too small or of the wrong sign.", "The onsets share the error of HSE06's gap. In our tests on 150 semiconductors to which it gave 1 to 4 eV, HSE06 missed the measured gap by 0.3 eV on average, and was up to about 1 eV too narrow in ionic ones.", "The remaining notes are on the crystal's structure and ground state.", "The gap in r²SCAN+rVV10 is typically 20 to 30% too narrow, by our tests."], "values": {"refractive_index_at_long_wavelengths": 2.08, "electronic_permittivity": 4.33, "refractive_index_at_589_nm": 2.23, "refractive_index_at_589_nm_by_polarisation": {"at 30° from b": 2.03, "at 25° from a": 2.2, "at 37° from c": 2.45}, "birefringence_at_long_wavelengths": 0.267, "birefringence_at_589_nm": 0.423, "abbe_number": null, "onset_of_direct_absorption_at_1_per_μm_eV": 2.45, "onset_above_band_gap_eV": 0.05, "onset_of_direct_absorption_at_10_per_μm_eV": 3.21, "direct_absorption_at_589_nm_per_μm": 0, "efficiency_of_an_ideal_solar_cell_0.5_μm_thick_by_direct_absorption_percent": 8.4}, "structure": {"cell": {"a": 7.267, "b": 7.616, "c": 7.511, "alpha": 117.7, "beta": 88.95, "gamma": 118.51}, "sites": [["Y", "2i", 0.1656, 0.3327, -0.0017], ["S", "2i", 0.0487, 0.1575, 0.2689], ["S", "2i", 0.2134, 0.9632, 0.9359], ["Br", "2i", 0.1464, 0.7192, 0.2787], ["Br", "2i", 0.4129, 0.3918, 0.7202]], "relaxed_in": "r²SCAN+rVV10", "starting_structure": "a calculated one from the Open Quantum Materials Database"}, "ground_state": {"method": "r²SCAN+rVV10", "program": "dft", "energy_above_hull_meV_per_atom": 57, "magnetic_order": "none"}, "notes_on_the_results": {"notes": ["Every transition is moved up by 0.69 eV, which makes the least direct gap 2.45 eV, as in HSE06. The band gap in HSE06 is 2.40 eV, and without phonons nothing is absorbed between the two.", "The transition across r²SCAN+rVV10's least direct gap, at Γ, is weak: its Kane energy 2|p|²/m is 0.07 eV, as a mean over polarisations. The first transition at that point whose mean Kane energy is 1 eV or more lies 2.08 eV higher.", "Some polarisation reaches 1 per μm at 2.45 eV, and each has done so by 3.16 eV. But they don't all reach it at once until 4.29 eV.", "Up to 9 eV, the mean ε₂, smoothed by 0.1 eV, has peaks of 4.4 at 3.4 eV, 2.0 at 5.0 eV, 5.5 at 6.9 eV and 4.9 at 8.8 eV.", "The mean index doesn't rise from 656 nm to 486, where it is 2.19 and 2.15, so it has no Abbe number.", "Sunlight (AM1.5G) offers 7.5 mA/cm² above the band gap of 2.40 eV, of which a film 500 nm thick on a mirror, with no reflection at its front, absorbs 4.4 by direct transitions. With only the radiative loss of a perfect absorber with that gap, a film's efficiency would be 8.4%."]}, "run_times": {"this_property": ["HSE06 single point with band energies (10 atoms, 36 k-points, bands at 10 k-points): 13 s on 16 vCPUs (Intel Xeon).", "r²SCAN+rVV10 single point with independent-particle optics (10 atoms, 4×4×4 k-mesh, 102 bands, k·p interpolation between the k-points): 64 s on 4 vCPUs (Intel Xeon).", "r²SCAN+rVV10 single point with independent-particle optics (10 atoms, 4×4×4 k-mesh, 1 k-point for the optics, 30 empty bands): 11 s on 16 vCPUs (Intel Xeon).", "Together these used 11 vCPU-minutes."]}}